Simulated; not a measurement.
{"formula": "ZnAl2Te4", "space_group": "I-4", "property": "point defect", "of": {"defect": "Te vacancy"}, "method": {"name": "DD-RSH-CAM supercell at one k-point, with the atoms held where r²SCAN+rVV10 left them after a search in PBEsol, and corrected for its size", "program": "VASP 6.6.1, with our DFT code for the band gap and the permittivities, and pydefect 0.10.1 for the correction", "known_error": "Seven anion vacancies' levels were 0.2 eV from measured ones on average."}, "notes": ["Charges from +2 to −2 were calculated, in a supercell of 56 atoms whose images lie 12.0 Å apart. There, at one mean-value k-point, away from Γ, VASP relaxed 14 defect structures with PBEsol, and then, with r²SCAN+rVV10, the best at each charge that the defect held. A relaxation stops, often at its first step in the second functional, once it is predicted to gain under 4 meV more in the first or 8 meV in the second, and that gain is counted. One that runs out of steps may have up to 50 meV left. The size correction (after Kumagai and Oba) uses a static permittivity of 9.6 to 9.8 by axis.", "Only the nearest neighbours are listed, so longer bonds may be left out.", "The remaining notes are on the crystal's structure and ground state.", "The gap in r²SCAN+rVV10 is typically 20 to 30% too narrow, by our tests.", "With spin–orbit coupling a gap in r²SCAN+rVV10 is usually too narrow, so it needn't be nearer the real one than the gap without."], "values": {"host_band_gap_eV": 2.7, "stable_charges": [2, 0, -2], "transition_levels": [{"charges": "+2/0", "above_valence_band_eV": 0.78, "below_conduction_band_eV": 1.92}, {"charges": "0/-2", "above_valence_band_eV": 1.89, "below_conduction_band_eV": 0.81}]}, "structure": {"cell": {"a": 6, "c": 11.829}, "sites": [["Zn", "2a", 0, 0, 0], ["Al", "2b", 0, 0, 0.5], ["Al", "2c", 0, 0.5, 0.25], ["Te", "8g", 0.2349, 0.2617, 0.6328]], "relaxed_in": "r²SCAN+rVV10", "starting_structure": "a calculated one from the Materials Project"}, "ground_state": {"method": "r²SCAN+rVV10", "program": "our DFT code", "energy_above_hull_meV_per_atom": 0, "magnetic_order": "none"}, "notes_on_the_results": {"notes": ["VASP then ran DD-RSH-CAM on five of the defect's structures and on the perfect cell, with the atoms held. Those are the states that were stable in r²SCAN or might become so, and the hybrid hasn't tested any other charge. The valence-band top is the perfect cell's highest level, moved by r²SCAN's step from its k-point to the true top, and the gap of 2.7 eV is DD-RSH-CAM's by our DFT code. These values leave out spin–orbit coupling, which narrows the ground state's gap by 0.27 eV. DD-RSH-CAM's share of exact exchange falls from 100% at short range to 14% at long range, which is the inverse of the crystal's electronic permittivity, and is half way between at 0.4 Å.", "As the Fermi level rises through the gap, the defect's charge goes from +2 to 0, then −2. (+2/0) lies 0.78 eV above the valence-band top and 1.92 eV below the conduction-band bottom. It takes more than one electron at once (negative U), and there the charge +1 lies 0.74 eV higher. (0/−2) lies 1.89 eV above the valence-band top and 0.81 eV below the conduction-band bottom. It takes more than one electron at once (negative U), and there the charge −1 lies 0.11 eV higher.", "Counting from the valence-band top, the study from r²SCAN+rVV10's energies, in HSE06's gap of 2.4 eV, has (+2/0) at 0.56 eV; (0/−2) at 1.66 eV. That puts (+2/0) 1.88 eV and (0/−2) 0.78 eV below HSE06's conduction-band bottom.", "At a charge of +2, its 2 nearest Al (at first 2.63 Å away) move about 0.7 Å outwards, and its nearest Zn (at first 2.65 Å away) moves about 0.65 Å outwards. At a charge of 0, its 2 nearest Al (at first 2.63 Å away) move about 0.5 Å inwards, and its nearest Zn (at first 2.65 Å away) moves about 0.65 Å outwards. At a charge of −2, one Zn atom nearby moves 2.3 Å, into the empty site, and then has 2 Al at 2.46 Å."]}, "run_times": {"this_property": ["Our DFT code, r²SCAN DFPT permittivity and Born charges with their ground state (7 atoms, 75 k-points, 7×7×7 k-mesh for the density and further k-points of its own for the field's response): 25 s on 16 vCPUs (AMD EPYC).", "Our DFT code, RPA@r²SCAN dielectric matrix at one q-point with its ground state (7 atoms, 4 k-points, 888 empty bands, 150 eV screening cutoff): 17 s on 16 vCPUs (AMD EPYC).", "Our DFT code, DD-RSH-CAM single point (7 atoms, 4×4×4 k-mesh): 52 s on 16 vCPUs (AMD EPYC).", "Our DFT code, DD-RSH-CAM's screened stand-in single point with band energies (7 atoms, 4×4×4 k-mesh, bands at 2 k-points): 67 s on 16 vCPUs (AMD EPYC).", "Our DFT code, r²SCAN single point, 2 runs (7 atoms): 8 s (4×4×4 k-mesh) and 13 s (200 k-points) on 4 vCPUs (AMD EPYC).", "Our DFT code, r²SCAN single point with band energies, 3 runs (7 atoms): from 8 s (5×5×5 k-mesh, bands at 4 k-points) to 15 s (4×4×4 k-mesh, bands at 62 k-points) on 4 vCPUs (AMD EPYC), summing to 37 s.", "Our DFT code, HSE06 single point with band energies (7 atoms, 4×4×4 k-mesh, bands at 2 k-points): 48 s on 16 vCPUs (AMD EPYC).", "Our DFT code, r²SCAN DFPT Γ-point phonons, permittivity and Born charges with their ground state (7 atoms, 75 k-points, 7×7×7 k-mesh for the density and further k-points of its own for the field's response): 44 s on 16 vCPUs (AMD EPYC).", "pydefect, finite-size charge corrections, 18 runs: 2 to 3 s each on 4 vCPUs, summing to 43 s.", "Its runs, timed or not, include those on the perfect crystal, and the semilocal search for the defect's structures."]}}